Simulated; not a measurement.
{"formula": "BaLu2CoO5", "space_group": "Pnma", "property": "relaxed structure and formation energy", "method": {"name": "r²SCAN+U (U = 2.3 eV on Co)", "program": "dft", "known_error": "On oxides and halides with a U in our tests, it missed measured formation enthalpies by 0.03 eV per atom and volumes by 1% on average. Its competing phases and elements may have used any of our builds. Put on one zero, their energies agreed within 0.13 meV per atom in nine of ten, but about one magnetic run in fifty ended in another state."}, "notes": ["A learned potential took the relaxation's first steps, and DFT finished it. No distortion of lower symmetry was looked for, except any that an order of spins or orbitals brings, so the crystal may be unstable against one.", "The hull is built from a list of measured and predicted phases of these elements, in the same method. Most of those were relaxed by a learned potential and then loosely by DFT, which in a few left the potential's cell as it was.", "The energies of the metals with a U, and of O₂, F₂ and Cl₂, each have a shift that is fitted to measured formation enthalpies.", "A label such as Lu1 counts that element's sites, in the structure's order.", "The formation energy is relative to bcc Ba, hcp Lu (ferromagnetic in r²SCAN, unlike the real metal; the moments lower that metal by about 25 meV per Lu atom), Co's fitted energy and O₂'s fitted energy.", "Its gap is called direct or indirect in the zone of the magnetic cell, which is twice as large as the crystal's primitive cell and folds its bands.", "In our tests on oxides, the gap in r²SCAN with a U missed measured ones by 0.5 eV on average, and was about as often too wide as too narrow.", "r²SCAN+U can choose the wrong magnetic order, or give one to a crystal that really has none."], "caution": "Some of these results are doubtful; see the notes after them.", "values": {"formation_energy_eV_per_atom": -3.13, "energy_above_hull_meV_per_atom": 1, "band_gap_eV": 2.91, "gap_is_direct": true, "least_direct_gap_eV": 2.91, "density_g_per_cm3": 8.72, "volume_Å3_per_atom": 13.25, "magnetic_order": "antiferromagnetic", "kind_of_order_is_decided_in_this_method": true, "net_moment_μB_per_formula_unit": 0.0, "dimensions_of_bonding": 3, "is_polar": false, "nearest_neighbours_Å": {"Co–O": 2.0, "Lu–O": 2.26, "Ba–O": 2.7}, "neighbours": {"Ba": "11 O at 2.70 to 3.25 Å and 1 Co at 3.16 Å", "Lu1 and Lu2": "7 O at 2.26 to 2.35 Å and 1 Co at 2.76 to 2.98 Å", "Co": "5 O (1 at 2.00, 2 at 2.02 and 2 at 2.09 Å) and 2 Lu at 2.76 and 2.98 Å [CoO₅ square pyramid]", "O1": "1 Co at 2.00 Å, 2 Lu at 2.27 and 2.31 Å and 3 Ba (1 at 2.70 and 2 at 2.82 Å)", "O2 and O3": "1 Co at 2.02 to 2.09 Å, 3 Lu at 2.26 to 2.35 Å and 2 Ba at 2.87 to 3.25 Å"}, "shortest_distances_of_other_pairs_Å": {"Lu–Lu": 3.28, "Ba–Lu": 3.45, "Ba–Ba": 3.88}, "lowest_mixture_of_other_formulas": [{"formula": "Ba5Lu8Co4O21", "space_group": "I4/m", "share_of_atoms": 0.844, "formation_energy_eV_per_atom": -3.124, "structure_is_by_analogy": true}, {"formula": "Lu2O3", "space_group": "Ia-3", "share_of_atoms": 0.111, "formation_energy_eV_per_atom": -3.949, "structure_is_from": "the Materials Project"}, {"formula": "CoO", "space_group": "P6_3mc", "share_of_atoms": 0.044, "formation_energy_eV_per_atom": -1.233, "structure_is_from": "the Materials Project"}], "energy_above_that_mixture_meV_per_atom": 1}, "structure": {"cell": {"a": 12.117, "b": 5.647, "c": 6.972}, "sites": [["Ba", "4c", 0.0999, 0.25, 0.0801], ["Lu", "4c", 0.2081, 0.25, 0.6217], ["Lu", "4c", 0.4257, 0.25, 0.9021], ["Co", "4c", 0.347, 0.25, 0.3073], ["O", "4c", 0.3968, 0.25, 0.5801], ["O", "8d", 0.0654, 0.5013, 0.6652], ["O", "8d", 0.2248, 0.5005, 0.3643]], "relaxed_in": "r²SCAN+U (U = 2.3 eV on Co)", "before_relaxation": {"source": "a calculated one from the Materials Project", "space_group": "Pnma", "cell": {"a": 12.161, "b": 5.671, "c": 7.007}, "sites": [["Ba", "4c", 0.101, 0.25, 0.0805], ["Lu", "4c", 0.2085, 0.25, 0.6205], ["Lu", "4c", 0.4257, 0.25, 0.9024], ["Co", "4c", 0.3478, 0.25, 0.3086], ["O", "4c", 0.3961, 0.25, 0.5819], ["O", "8d", 0.0659, 0.5006, 0.6632], ["O", "8d", 0.2248, 0.5014, 0.3651]]}}, "notes_on_the_results": {"notes": ["Through its 11 O, Ba shares faces with 2 Ba, 6 Lu and 3 Co, edges with 3 Lu and 1 Co, and corners with 6 Ba and 5 Lu. Through its 7 O, Lu1 shares faces with 3 Ba, 1 Lu and 1 Co, edges with 1 Ba, 3 Lu and 2 Co, and corners with 3 Ba and 4 Lu. Through its 7 O, Lu2 shares faces with 3 Ba and 1 Lu, edges with 2 Ba, 5 Lu and 1 Co, and corners with 2 Ba and 5 Co. Through its 5 O, Co shares faces with 3 Ba and 1 Lu, edges with 1 Ba and 3 Lu, and corners with 5 Lu.", "The CoO in the mixture lies 4 meV per atom below its usual form, which is in space group Fm-3m (COD 1533087).", "Learned potentials relaxed some other structures of this formula and put them higher, and DFT didn't calculate them, so one may still be lower. The nearest is in space group Immm, and is estimated to lie about 40 meV per atom higher.", "The relaxed crystal is itself among the listed phases, one from the Materials Project, and the Materials Project or the COD lists a sample in its space group.", "Occupations of the d shells' natural orbitals, out of 1 for each spin, with U = 2.3 eV on Co: Co, majority 1.00 × 2, 0.99 × 2, 0.98 and minority 0.98 × 2, 0.16, 0.12, 0.07.", "The electrons with a U may settle in several states, and this is the lowest that a search found in this cell."]}, "run_times": {"relaxation_and_ground_state": ["The learned potential PET-OMat, first guess at the structure, which DFT may not use (36 atoms): 10 s on 4 vCPUs (Intel Xeon).", "r²SCAN+U single point, 25 runs (spin-polarised): from 15 s (36 atoms, 24 k-points) to 97 s (72 atoms, 48 k-points) on 16 vCPUs (AMD EPYC), summing to 14 min.", "r²SCAN+U single point (36 atoms, 24 k-points, light settings): 21 s on 4 vCPUs (Intel Xeon).", "r²SCAN+U search for the lowest filling of the orbitals, 2 runs (spin-polarised, light settings): 52 s (72 atoms, 4 k-points) and 4.4 min (36 atoms, 8 k-points) on 16 vCPUs (AMD EPYC).", "r²SCAN+U relaxation (36 atoms, 24 k-points, spin-polarised, 6 steps): 39 s on 16 vCPUs (AMD EPYC).", "r²SCAN+U single point with band energies, 2 runs (72 atoms, 48 k-points, spin-polarised): 2.3 min (bands at 16 k-points) and 4.3 min (bands at 55 k-points) on 16 vCPUs (AMD EPYC).", "Together these used 7.2 vCPU-hours."]}}